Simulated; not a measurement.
{"formula": "EuIr2Ga8", "space_group": "Pbam", "property": "Bader charges", "method": {"name": "r²SCAN, with Bader's analysis of the density", "program": "our DFT code", "known_error": "In our tests on over 100 crystals, our DFT code's and VASP's mean charges of an element differed by 0.01 e in the median, and by about 0.3 e at most, in perchlorates, where our DFT code's match a calculation with all the electrons."}, "notes": ["Sites are numbered by element in the order of the structure's list, and are given only where an element's atoms differ by 0.05 e or more.", "A Bader charge is not an oxidation state: in a salt it's usually smaller, and in an alloy it also counts how the atoms share the space.", "Our own script averages the atoms' charges, and gives any maximum of the density on a bond between two like atoms of a non-metal or metalloid to those atoms.", "Electrons between the atoms, as in an electride, count as an atom's unless the density has a maximum there.", "The values leave out spin–orbit coupling.", "The remaining notes are on the crystal's structure and ground state.", "r²SCAN puts Eu's filled 4f levels too high, which narrows the gap of a compound of divalent Eu or closes it, and its volume can be 5% too small.", "r²SCAN can choose the wrong magnetic order in a metal."], "caution": "The crystal's structure or ground state is in some doubt; see the notes after the results.", "structure": {"cell": {"a": 12.579, "b": 14.7, "c": 4.137}, "sites": [["Eu", "4g", 0.1537, 0.1805, 0], ["Ir", "4g", 0.0347, 0.5986, 0], ["Ir", "4g", 0.1559, 0.9055, 0], ["Ga", "2a", 0, 0, 0], ["Ga", "2d", 0, 0.5, 0.5], ["Ga", "4g", 0.1045, 0.7484, 0], ["Ga", "4g", 0.1583, 0.4576, 0], ["Ga", "4h", 0.0221, 0.8668, 0.5], ["Ga", "4h", 0.05, 0.314, 0.5], ["Ga", "4h", 0.1687, 0.6235, 0.5], ["Ga", "4h", 0.1697, 0.0144, 0.5], ["Ga", "4h", 0.2425, 0.8214, 0.5]], "relaxed_in": "r²SCAN", "starting_structure": "a calculated one from the Materials Project"}, "values": {"mean_charges_e": {"Eu": 1.27, "Ir": -1.41, "Ga": 0.19}, "charges_of_unlike_sites_e": {"Ir1": -1.37, "Ir2": -1.45, "Ga1": 0.31, "Ga2": 0.53, "Ga3": 0.33, "Ga4": 0.56, "Ga5": -0.05, "Ga6": 0.07, "Ga7": 0.0, "Ga8": 0.13, "Ga9": 0.1}, "mean_basin_volumes_Å3": {"Eu": 19.4, "Ir": 21.5, "Ga": 16.1}}, "ground_state": {"method": "r²SCAN", "program": "our DFT code", "energy_above_hull_meV_per_atom": 4, "magnetic_order": "antiferromagnetic", "kind_of_order_is_decided_in_this_method": false}, "notes_on_the_results": {"notes": ["The remaining notes are on the crystal's structure and ground state.", "The magnetic order is undecided, since the lowest states are too close to rank with confidence."]}, "run_times": {"this_property": ["Our DFT code, r²SCAN single point with Bader charges (44 atoms, 120 k-points, spin-polarised): 12 min on 16 vCPUs (Intel Xeon)."]}}